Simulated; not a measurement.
{"formula": "Sr14Sn3As12", "space_group": "R3", "property": "second-order optical susceptibility", "method": {"name": "r²SCAN perturbation theory to third order, for the electrons at low frequency with the ions held, on the structure from r²SCAN+rVV10", "program": "The DFT code, with our own scripts for the figures over directions", "known_error": "In our tests on CdTe, ZnGeP₂, GaAs and ZnO, whose gaps in r²SCAN are under 1.5 eV, the largest entries were 1.2, 1.2, 1.35 and 3.2 times those measured with infrared light (ZnO's by Zu et al., arXiv:2304.14532), and a smaller entry was far rougher."}, "notes": ["The response has local fields but no excitons, and keeps r²SCAN's own gap, which is about 1.3 eV on its k-mesh, though a mesh can miss the band edges.", "d is half of χ⁽²⁾, in Voigt's notation with x along a and z along c. Symmetry, and Kleinman's at low frequency, gives the entries that aren't listed, and all change sign in the inverted crystal.", "A powder's d is Kurtz and Perry's root mean square over orientations, which ignores phase matching. The largest d is a size, without its sign.", "The values leave out spin–orbit coupling.", "The remaining notes are on the crystal's structure and ground state.", "The gap in r²SCAN+rVV10 is typically 20 to 30% too narrow, by our tests."], "structure": {"cell": {"a": 13.058, "c": 17.267}, "sites": [["Sr", "3a", 0, 0, 0], ["Sr", "3a", 0, 0, 0.2139], ["Sr", "9b", 0.0423, 0.4435, 0.8244], ["Sr", "9b", 0.046, 0.5951, 0.5825], ["Sr", "9b", 0.0476, 0.5972, 0.0881], ["Sr", "9b", 0.0721, 0.4771, 0.3423], ["Sn", "3a", 0, 0, 0.4011], ["Sn", "3a", 0, 0, 0.5653], ["Sn", "3a", 0, 0, 0.792], ["As", "9b", 0.1605, 0.7094, 0.768], ["As", "9b", 0.1671, 0.4629, 0.0086], ["As", "9b", 0.1694, 0.7205, 0.2627], ["As", "9b", 0.1705, 0.4564, 0.5278]], "relaxed_in": "r²SCAN+rVV10", "starting_structure": "a calculated one from the Materials Project"}, "values": {"powder_d_pm_per_V": 57.4, "largest_d_with_pump_and_harmonic_polarised_alike_pm_per_V": 80.4, "light_polarised_for_that_d": "at θ = 59° from z and φ = −24° from x", "d_pm_per_V": {"d31": -52.9, "d22": -28.1, "d33": -12.4, "d11": -9.42}, "refractive_indices_for_light_polarised": {"across c": 3.088, "along c": 3.05}, "miller_ratio_pm_per_V": 0.095}, "ground_state": {"method": "r²SCAN+rVV10", "program": "dft", "energy_above_hull_meV_per_atom": 0, "magnetic_order": "none"}, "notes_on_the_results": {"notes": ["Miller's ratio is the powder's d over the cube of the mean linear susceptibility. The run bounds its own numerical error at 0.04 pm/V in an entry of d."]}, "run_times": {"this_property": ["r²SCAN DFPT Raman tensors and χ⁽²⁾ with their ground state (29 atoms, 3×3×3 k-mesh, further k-points of its own for the field's response): 30 min on 16 vCPUs (AMD EPYC)."]}}